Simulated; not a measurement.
{"formula": "Ba2Mg4In3Sn", "space_group": "P-4m2", "property": "relaxed structure and formation energy", "method": {"name": "r²SCAN", "program": "dft", "known_error": "On alloys and other crystals with few anions or none in our tests, it missed measured formation enthalpies by 0.05 eV per atom and volumes by 1.5% on average. Its competing phases and elements may have used any of our builds. Put on one zero, their energies agreed within 0.13 meV per atom in nine of ten, but about one magnetic run in fifty ended in another state."}, "notes": ["A learned potential took the relaxation's first steps, and DFT finished it. No distortion of lower symmetry was looked for, except any that an order of spins or orbitals brings, so the crystal may be unstable against one.", "The values with spin–orbit coupling rest on a further run, with no atom moved. All the others leave it out.", "The hull is built from a list of measured and predicted phases of these elements, in the same method. Most of those were relaxed by a learned potential and then loosely by DFT, which in a few left the potential's cell as it was.", "The states at the Fermi level are averaged over about 0.1 eV.", "A label such as Mg1 counts that element's sites, in the structure's order.", "Our list of phases has no other structure of this formula, so none was compared.", "r²SCAN puts grey tin, the reference for Sn, about 0.1 eV per atom too far below white tin, the metal (against the real difference in Mehl et al., arXiv:2010.07168). So a metal's formation energy can be about 0.1 eV too high for each Sn atom, as our fit to measured intermetallics also finds, with a wide scatter. That changes its energy above the hull only where elemental Sn is a competing phase."], "values": {"formation_energy_eV_per_atom": -0.403, "energy_above_hull_meV_per_atom": 65, "cohesive_energy_eV_per_atom": 2.54, "band_gap_eV": 0.0, "states_at_fermi_level_per_eV_per_atom": 0.53, "unenhanced_sommerfeld_coefficient_mJ_per_K2_per_mol_of_atoms": 1.24, "density_g_per_cm3": 4.66, "volume_Å3_per_atom": 29.78, "magnetic_order": "none", "formation_energy_with_spin_orbit_eV_per_atom": -0.407, "band_gap_with_spin_orbit_eV": 0.0, "states_at_fermi_level_with_spin_orbit_per_eV_per_atom": 0.52, "dimensions_of_bonding": 3, "is_polar": false, "nearest_neighbours_Å": {"Mg–In": 2.87, "Mg–Sn": 2.96, "Ba–Mg": 3.75}, "neighbours": {"Ba": "8 Mg (4 at 3.75 and 4 at 3.96 Å), 6 In (4 at 3.78 and 2 at 3.92 Å) and 2 Sn at 3.92 Å", "Mg1 and Mg2": "4 In at 2.95 Å, 4 Mg at 3.48 Å and 4 Ba at 3.96 Å [distorted cuboctahedron]", "Mg3": "3 In (1 at 2.87 and 2 at 2.96 Å), 2 Sn at 2.96 Å and 4 Ba at 3.75 Å", "In1": "4 Mg at 2.96 Å, 4 Sn at 3.48 Å and 4 Ba at 3.92 Å [distorted cuboctahedron]", "In2": "5 Mg (1 at 2.87 and 4 at 2.95 Å) and 4 Ba at 3.78 Å", "Sn": "4 Mg at 2.96 Å, 4 In at 3.48 Å and 4 Ba at 3.92 Å [distorted cuboctahedron]"}, "lowest_mixture_of_other_formulas": [{"formula": "BaMg2In2", "space_group": "I4/mmm", "share_of_atoms": 0.5, "formation_energy_eV_per_atom": -0.421, "structure_is_from": "the Materials Project"}, {"formula": "BaMg2InSn", "space_group": "P4/nmm", "share_of_atoms": 0.5, "formation_energy_eV_per_atom": -0.516, "structure_is_from": "OQMD"}], "energy_above_that_mixture_meV_per_atom": 65}, "structure": {"cell": {"a": 4.92, "c": 12.303}, "sites": [["Ba", "2g", 0, 0.5, 0.2521], ["Mg", "1a", 0, 0, 0], ["Mg", "1b", 0.5, 0.5, 0], ["Mg", "2g", 0, 0.5, 0.6339], ["In", "1c", 0.5, 0.5, 0.5], ["In", "2g", 0, 0.5, 0.8672], ["Sn", "1d", 0, 0, 0.5]], "relaxed_in": "r²SCAN", "before_relaxation": {"source": "a calculated one from the Alexandria database", "space_group": "P-4m2", "cell": {"a": 4.959, "c": 12.28}, "sites": [["Ba", "2g", 0, 0.5, 0.2536], ["Mg", "1a", 0, 0, 0], ["Mg", "1b", 0.5, 0.5, 0], ["Mg", "2g", 0, 0.5, 0.6331], ["In", "1c", 0.5, 0.5, 0.5], ["In", "2g", 0, 0.5, 0.8672], ["Sn", "1d", 0, 0, 0.5]]}}, "notes_on_the_results": {"notes": ["The formation energy is relative to bcc Ba, hcp Mg, tetragonal In and grey Sn.", "No moments survive from a start with parallel spins."]}, "run_times": {"relaxation_and_ground_state": ["The learned potential PET-MAD, first guess at the structure, which DFT may not use (10 atoms): 16 s on 4 vCPUs (AMD EPYC).", "r²SCAN single point, 4 runs (10 atoms): from 9 s (100 k-points, light settings) to 23 s (32 k-points, spin-polarised) on 4 vCPUs (AMD EPYC), summing to 73 s.", "r²SCAN relaxation (10 atoms, 128 k-points, 4 steps): 11 s on 16 vCPUs (AMD EPYC).", "r²SCAN single point with band energies (10 atoms, 144 k-points, bands at 102 k-points): 15 s on 16 vCPUs (AMD EPYC).", "r²SCAN single point with density of states (10 atoms, 72 k-points, 576-point k-mesh for the density of states): 35 s on 4 vCPUs (AMD EPYC).", "r²SCAN+SOC single point with density of states (10 atoms, 72 k-points, 576-point k-mesh for the density of states): 32 s on 16 vCPUs (AMD EPYC).", "Together these used 24 vCPU-minutes."]}}